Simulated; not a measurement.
{"formula": "Sr2MgPd4P3", "space_group": "P-4m2", "property": "orbital make-up of the electronic states", "method": {"name": "r²SCAN, with Löwdin's projections of the states", "program": "our DFT code", "known_error": "In our tests on 61 crystals, our DFT code and VASP agreed within 0.05 eV on a centre and 1 point on a share nine times in ten, but another choice of orbitals often changes a share by 10 to 60% of itself, and typically moves a centre by 0.1 eV, or by 0.3 for an early metal's d and 0.7 for a metal's p."}, "notes": ["Our DFT code projects the states on free atoms' orbitals, made orthogonal by Löwdin's method, and our own script averages over energy, so counts and shares are approximate.", "A shell's centre is the mean energy of the middle 80% of its filled states, over all its element's atoms, and its marks are the means around their 10% and 90% points. Its count includes its share of the bonds, so a formally empty shell has one too.", "Energies are from the Fermi level, and states are counted down to −12 eV, or −17 for P 3p. A shell may have gaps between its marks, so its centre is a mean and needn't be a level. Weight in a distant band can pull a mark far out, and the centre too.", "Densities of states are of both spins, and are converged to about 5%, except beside narrow peaks and in dips. Those at the Fermi level are averaged over about 0.1 eV, so beside a steep edge they take in its tail.", "The rest of the states lies in shells that aren't named, such as most elements' outer s, or in no orbital, as between the atoms. Most metals' empty p shells aren't projected on, so their neighbours' counts and shares take in part of that weight.", "The empty d shell of Sr is projected on for the shares, and not for the counts.", "The d shell of Sr is wide enough to take in part of the neighbours' states, so its weight at the Fermi level can be too high."], "structure": {"cell": {"a": 4.226, "c": 10.388}, "sites": [["Sr", "2g", 0, 0.5, 0.261], ["Mg", "1a", 0, 0, 0], ["Pd", "1c", 0.5, 0.5, 0.5], ["Pd", "1d", 0, 0, 0.5], ["Pd", "2g", 0, 0.5, 0.8583], ["P", "1b", 0.5, 0.5, 0], ["P", "2g", 0, 0.5, 0.6277]], "relaxed_in": "r²SCAN", "starting_structure": "a calculated one from the Alexandria database"}, "values": {"filled_shells": {"Pd 4d": {"electrons_per_atom": 9.4, "centre_eV": -3.54, "lower_mark_eV": -5.3, "upper_mark_eV": -1.7}, "P 3p": {"electrons_per_atom": 4.1, "centre_eV": -3.71, "lower_mark_eV": -5.8, "upper_mark_eV": -0.6}}, "states_at_the_fermi_level_per_eV_per_atom": 0.48, "mean_states_per_eV_per_atom_in_ranges_from_the_fermi_level": {"−1.5 to 0 eV": 0.51, "−0.3 to 0 eV": 0.48, "0 to 0.3 eV": 0.44, "0 to 1.5 eV": 0.34}, "shares_at_the_fermi_level_percent": {"P 3p": 36, "Pd 4d": 34, "Sr 4d": 16, "the rest": 14}, "states_at_the_fermi_level_per_eV_per_atom_of_its_element": {"Sr 4d": 0.38, "Pd 4d": 0.4, "P 3p": 0.58}}, "ground_state": {"method": "r²SCAN", "program": "our DFT code", "energy_above_hull_meV_per_atom": 109, "magnetic_order": "none"}, "notes_on_the_results": {"notes": ["Within 1.5 eV of the Fermi level the density of states, per eV and atom and averaged over about 0.1 eV, is highest (0.64) at −0.90 eV. Within 1.5 eV of the Fermi level it is lowest (0.23) at the upper end of that range."]}, "run_times": {"this_property": ["Our DFT code, r²SCAN single point with density of states, 2 runs (10 atoms, 324 k-points, 1,792-point k-mesh for the density of states): 32 to 40 s each on 16 vCPUs (Intel Xeon).", "Of these, the runs added for the analysis of the shells (methods run: r²SCAN) used 11 vCPU-minutes.", "Of these, the runs added for the analysis of the Fermi level (methods run: r²SCAN) used 8.5 vCPU-minutes.", "A calculation may also rest on runs that weren't added for it."]}}